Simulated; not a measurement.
{"property": "XPS core-level shifts at a defect", "host": "zinc-blende GaP", "formula": "GaP", "space_group": "F-43m", "defect": "Ga on a site of P", "symbol": "Ga_P(-2)", "charge": -2, "series": ["Core-level shifts of the host's atoms around native defects in zinc-blende GaP"], "method": "Every value is calculated by DFT, and not measured, in the plane-wave PAW program VASP 6.6.1. The cell has 216 sites, on a lattice from r²SCAN in our DFT code, with one mean-value k-point, a cutoff of 410 eV, a finer grid for the density than usual and the PAW files Ga_GW and P_GW. The Ga that gets a hole has Ga_d_GW instead, whose d shell is in the valence, both with the hole and without, but not in the relaxation or the table of atoms. The start is the lowest state of this charge in an earlier search of many sites, shapes and spins, in r²SCAN and HSE06. Its relaxation is in the meta-GGA r²SCAN, as a closed shell. That state's bonds, charges and core levels are used to choose at most three atoms, within 5.5 Å of the defect. On that structure, r²SCAN, the screened hybrid HSE06 and the GGA PBEsol give each one's binding energy as the difference of two total energies (ΔSCF), without and with a whole core hole. Its electron leaves the cell, the valence electrons relax, and the atoms and the other core electrons are held. The hole has no spin, and there is no spin–orbit coupling. Such an energy holds a constant of the PAW file, so only its shift is given, from a reference in the same supercell. Our own code aligns each cell with the perfect one by its far atoms' core levels, and takes out the potential of a charged defect's images, as Kumagai and Oba's point charges (Phys. Rev. B 89, 195205) in the crystal's calculated static permittivity. Bader charges are from critic2, with the smooth valence density summed in the whole density's basins, so they can differ from all-electron ones. The warm-ups start from neutral atoms' density, which in a charged cell draws a harmless warning from VASP's mixer (BRMIX).", "definitions": "A positive shift is to a higher binding energy. It's that between two peaks of one sample, with one Fermi level, in the limit of few defects. A defect that moves the Fermi level also moves all the peaks together, which isn't counted. A charged defect's own potential is counted, with no screening by free carriers or by a nearby defect of the other sign. The initial-state part is from the Kohn–Sham core level in the ground state, and the screening part is the rest, which is negative where the electrons screen the hole better than at the reference. The final state is the one that an SCF with a closed shell reached, and there are no satellites, widths or intensities. Few atoms lie beside a dilute defect, so a shift doesn't show that its peak could be seen. A small v is a vacancy.", "lab_check": "This method missed its lab check, whose mark was a mean miss of 25%. On 36 shifts of a host's atom with one or two known bonds changed, r²SCAN's mean miss was 0.63 eV, or 56% of the measured shifts' mean size (59% in HSE06 and 52% in PBEsol). Of the 34 that were measured at 0.3 eV or more, it gave 33 the right sign and 1 almost no shift, but it gave the smaller shift of Si–H in silicon the wrong sign. All are lines of O, C, Si, Ge or As, so no metal's line was checked, and none was measured at a lone defect in a bulk crystal. They are of the same bond at a surface, at an interface or in a film, where its strain, screening and charge differ. Our shift was too large in 13 of the 14 where our defect was charged (mostly O–H), and too small in 15 of the 22 where it was neutral. On 6 shifts between two forms of a guest, mostly in heavily doped or implanted samples, r²SCAN's mean miss was 2.55 eV (89%), with every sign right. Most of that miss is from two shifts in SiO₂ between forms of opposite charge, which it made about 2.5 times too large.", "known_error": "In our tests in r²SCAN, a cell about twice as large moved 35 shifts at 16 charged defects by a mean 0.02 eV (1.5% of their mean size) and at most 0.08, and 12 shifts at 6 neutral ones by a mean 0.04 eV (6%) and at most 0.15, at a deep defect in silicon. A cutoff of 600 eV with harder PAW files for the light elements moved 20 shifts by a mean 0.01 eV (0.7%). Like atoms' core levels in the perfect cells differ by up to 0.04 eV, and mostly by under 0.01, so a shift of under 0.1 eV means little. Searching 47 defects again, with three times the random moves, found a state that was over 0.1 eV lower at 5 of their 154 stable charges (3%), all in oxides.", "notes": ["With one k-point, atoms that should be alike beside a deep defect in silicon can differ in their places and shifts, and the most shifted of them is the one given. This host has shown the same error.", "In our tests on a few gas molecules, the frozen core of this PAW file for P made P 2p shifts about 8% larger than all-electron ΔSCF's in PySCF."], "lines": [{"line": "Ga 2p", "atom": "Ga1", "which": "part of the defect itself, on no site of Ga's own or sharing one", "neighbours_in_r²SCAN": "4 Ga at 2.33 Å", "Bader_charge_in_r²SCAN_e": -0.09, "against": "the line of Ga in the perfect crystal", "shift_eV": {"r²SCAN": -2.63, "HSE06": -2.69, "PBEsol": -2.34}, "agreement_between_methods": "The three methods agree on the sign. They span 0.35 eV, or 14% of their mean size.", "parts_in_r²SCAN_eV": {"initial_state": -2.17, "screening": -0.46}, "alignment_and_images_included_in_r²SCAN_eV": -0.41, "reference_sites_in_r²SCAN": [{"neighbours": "4 P at 2.36 Å", "Bader_charge_e": 0.8}]}, {"line": "P 2p", "atom": "P15", "which": "of the P at and around the defect, the one with the largest initial-state shift, which is on or near a site of its own, 3.9 Å from the nearest part of the defect", "neighbours_in_r²SCAN": "4 Ga at 2.33 to 2.39 Å", "Bader_charge_in_r²SCAN_e": -0.8, "against": "the line of P in the perfect crystal", "shift_eV": {"r²SCAN": -0.67, "HSE06": -0.68, "PBEsol": -0.63}, "agreement_between_methods": "The three methods agree on the sign. They span 0.05 eV, or 8% of their mean size.", "parts_in_r²SCAN_eV": {"initial_state": -0.65, "screening": -0.02}, "alignment_and_images_included_in_r²SCAN_eV": -0.4, "reference_sites_in_r²SCAN": [{"neighbours": "4 Ga at 2.36 Å", "Bader_charge_e": -0.8}]}], "structure_in_r²SCAN": {"shape": "One Ga lies on a 4-fold site of P, with 4 Ga at 2.33 Å.", "largest_force_eV_per_Å": 0.03, "triplet_above_the_closed_shell_at_this_structure_and_k_point_eV": 1.56, "primitive_cell_Å": ["2.7260 -2.7260 0.0000", "-2.7260 0.0000 -2.7260", "2.7260 2.7260 0.0000"], "supercell_matrix": [[-3, -6, -3], [-3, 0, 3], [-3, 0, -3]], "nearest_image_Å": 16.4}, "run_times": ["r²SCAN relaxation in VASP, with core levels and a triplet's single point (216 atoms): 1,323 s on 16 vCPUs (AMD EPYC).", "r²SCAN relaxation of the perfect cell in VASP, with core levels (216 atoms): 505 s on 16 vCPUs (AMD EPYC).", "r²SCAN single point in VASP, and its Bader charges in critic2, 2 runs (216 atoms): 823 to 851 s each on 16 vCPUs (AMD EPYC, Intel Xeon).", "r²SCAN single points without a core hole and with each, in VASP, from a semilocal warm-up, 4 runs (216 atoms): 912 to 1,486 s each on 16 vCPUs (AMD EPYC, Intel Xeon).", "HSE06 single point without a core hole, in VASP, from a semilocal warm-up, 4 runs (216 atoms): 1,256 to 2,144 s each on 16 vCPUs (AMD EPYC).", "HSE06 single point with a core hole, in VASP, from a semilocal warm-up, 4 runs (216 atoms): 1,252 to 2,580 s each on 16 vCPUs (AMD EPYC, Intel Xeon).", "PBEsol single points without a core hole and with each, in VASP, from a semilocal warm-up, 4 runs (216 atoms): 366 to 561 s each on 16 vCPUs (AMD EPYC, Intel Xeon).", "PBEsol single point without a core hole, in VASP, from a semilocal warm-up (216 atoms): 176 s on 16 vCPUs (Intel Xeon)."]}